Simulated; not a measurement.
{"material": "amorphous Zr₀.₆Nb₀.₄O₂.₂ on GaN", "family": "amorphous insulators on GaN and silicon carbide", "design": {"channel": "GaN", "host": "Zr", "guest": "Nb", "share": 0.4, "nitrogen": 0}, "what": "one cell of amorphous Zr₀.₆Nb₀.₄O₂.₂", "formula": "Nb12Zr18O66", "method": "Quenched from the melt with the learned potential PET-MAD, which also gave the vibrations, and relaxed with its cell in r²SCAN (our DFT code). The gap with vibrations is from one snapshot, so its difference from the gap at rest is noisy. A gap is at Γ. It passes over one filled level for every 20 anions, and up to as many empty ones that are spread over fewer than ten atoms. The optical permittivity is from r²SCAN in VASP.", "check_against_measurements": {"summary": "Barriers for holes were compared with 18 photoemission values from three groups, mostly of simple oxides on GaN. A change of insulator within one group's values was 0.63 eV off, against 1.03 eV for predicting no change, but among the metal oxides alone it was hardly better than predicting no change. Barriers for electrons failed the same check (1.6 eV off, no better than no change), and oxynitrides, the interface's own dipole and the other properties are unchecked.", "properties": {"barrier for holes": {"bar": "missed, with an error in a change of 0.63 eV, where 0.5 was allowed and predicting no change gives 1.03", "least_change_taken_as_resolved": "0.65 eV"}}, "failed": {"barrier for electrons": "an error in a change of 1.63 eV, against a bar of 0.50 and 1.60 for predicting no change"}}, "known_limit": "Against 12 measured cases on GaN and SiC, ten of this method's conduction edges were within about 0.8 eV, as often high as low. MgO's was about 3 eV too low, and that of an oxide of Al and Ti 1.5 eV too high. So a change in the barrier for electrons between insulators was no better than predicting none.", "caveats": ["By our own rule, a cell is partly crystallised if its cations' strongest Bragg peak is over half a perfect crystal's. Glassy ones have 0.15 to 0.4 of it, and some lie between.", "The hybrid's gaps of these glasses can miss those of real films by about 2 eV either way. Silica's is 9.9 eV against a measured 8.9 (Afanas'ev and Stesmans, 2000), and MgO's barriers on GaN are 2.3 eV for holes and 0.1 for electrons, against a measured 1.2 and 2.8 (Supardan and colleagues, 2019)."], "quench_ps": 14.1, "partly_crystallised": false, "density_g_cm3": 4.37, "optical_permittivity_zz": 4.006, "gap_ev": {"r2scan": 3.857, "hse06": 4.738, "dielectric_dependent_pbe0": 5.504, "dielectric_dependent_pbe0_with_vibrations": 5.235}, "cations": {"Nb": {"anions_around": 5.417, "median_bond_angstrom": 1.961}, "Zr": {"anions_around": 6.222, "median_bond_angstrom": 2.113}}, "largest_force_left_ev_angstrom": 0.02, "structure_from_learned_potential": {"lattice_angstrom": [[11.33, 0.0, 0.0], [0.0, 11.33, 0.0], [0.0, 0.0, 11.33]], "sites_fractional": [["Nb", 0.2182, 0.1576, 0.6626], ["O", 0.3657, 0.6924, 0.993], ["Nb", 0.4716, 0.4977, 0.646], ["O", 0.8317, 0.4413, 0.5406], ["O", 0.9017, 0.3835, 0.7929], ["O", 0.7096, 0.1353, 0.0483], ["Nb", 0.6847, 0.0951, 0.3166], ["Nb", 0.4452, 0.913, 0.6251], ["Zr", 0.8144, 0.7739, 0.2305], ["Zr", 0.5299, 0.4006, 0.9736], ["Zr", 0.3326, 0.7255, 0.4459], ["Zr", 0.7443, 0.0876, 0.5937], ["Zr", 0.1675, 0.0394, 0.0518], ["O", 0.5706, 0.5895, 0.005], ["O", 0.4248, 0.5038, 0.8081], ["O", 0.2035, 0.9026, 0.9238], ["O", 0.6646, 0.2567, 0.2683], ["O", 0.5626, 0.8123, 0.6726], ["Nb", 0.0166, 0.3077, 0.8803], ["O", 0.1628, 0.5726, 0.0547], ["O", 0.9054, 0.2348, 0.9946], ["O", 0.1752, 0.7249, 0.3708], ["O", 0.5437, 0.046, 0.2188], ["O", 0.4545, 0.5088, 0.1851], ["O", 0.7135, 0.7397, 0.8682], ["O", 0.1319, 0.4278, 0.8883], ["Zr", 0.6728, 0.8955, 0.8032], ["O", 0.7918, 0.9342, 0.6707], ["O", 0.3737, 0.8912, 0.7797], ["Zr", 0.4903, 0.1941, 0.7142], ["O", 0.3742, 0.0766, 0.6186], ["O", 0.3345, 0.4172, 0.0041], ["O", 0.018, 0.0335, 0.1532], ["O", 0.9315, 0.6065, 0.92], ["O", 0.5521, 0.9639, 0.9269], ["Zr", 0.5335, 0.1146, 0.0384], ["O", 0.2126, 0.6656, 0.7744], ["O", 0.8115, 0.6515, 0.3678], ["O", 0.2904, 0.8273, 0.5897], ["O", 0.5788, 0.0337, 0.6905], ["Zr", 0.9758, 0.0709, 0.3315], ["O", 0.242, 0.1286, 0.2241], ["O", 0.124, 0.9744, 0.374], ["O", 0.1461, 0.237, 0.0215], ["Nb", 0.8679, 0.0455, 0.04], ["O", 0.4937, 0.2794, 0.1079], ["O", 0.8258, 0.084, 0.4311], ["Nb", 0.1841, 0.3896, 0.0736], ["O", 0.6078, 0.1062, 0.4566], ["O", 0.9928, 0.4234, 0.0897], ["Zr", 0.512, 0.3625, 0.2719], ["O", 0.3195, 0.2288, 0.7696], ["O", 0.3546, 0.0528, 0.0216], ["O", 0.0836, 0.2157, 0.7661], ["O", 0.6255, 0.7267, 0.2009], ["O", 0.4178, 0.7132, 0.2923], ["O", 0.0119, 0.8394, 0.7482], ["Zr", 0.1841, 0.839, 0.7501], ["O", 0.8508, 0.4064, 0.28], ["O", 0.3813, 0.5831, 0.5372], ["O", 0.2105, 0.2206, 0.5135], ["O", 0.4594, 0.8448, 0.1189], ["Zr", 0.7434, 0.5923, 0.9449], ["O", 0.8946, 0.1373, 0.6596], ["Zr", 0.5316, 0.8707, 0.2806], ["Zr", 0.8087, 0.3018, 0.1375], ["O", 0.6167, 0.4687, 0.3767], ["O", 0.0149, 0.0389, 0.9348], ["Nb", 0.9878, 0.5918, 0.0685], ["O", 0.5305, 0.2379, 0.8862], ["O", 0.8213, 0.9003, 0.0941], ["Nb", 0.2215, 0.2386, 0.3342], ["O", 0.8172, 0.6188, 0.112], ["Nb", 0.4814, 0.6633, 0.1285], ["Nb", 0.1033, 0.8413, 0.2773], ["O", 0.6282, 0.5241, 0.6314], ["O", 0.8056, 0.0014, 0.8815], ["Zr", 0.2725, 0.5682, 0.8973], ["O", 0.46, 0.3416, 0.6121], ["O", 0.8403, 0.1289, 0.2144], ["O", 0.7018, 0.9119, 0.3114], ["O", 0.0014, 0.7256, 0.1755], ["O", 0.4581, 0.8716, 0.4511], ["O", 0.1409, 0.0124, 0.6855], ["Zr", 0.7537, 0.3961, 0.6949], ["O", 0.0528, 0.2267, 0.3453], ["O", 0.2033, 0.8879, 0.1562], ["O", 0.6892, 0.4027, 0.066], ["Zr", 0.9511, 0.0023, 0.7622], ["Zr", 0.3812, 0.8859, 0.961], ["Nb", 0.7773, 0.4947, 0.3941], ["O", 0.9349, 0.8788, 0.3169], ["O", 0.6742, 0.4548, 0.8469], ["O", 0.206, 0.3798, 0.2353], ["O", 0.671, 0.2455, 0.6688], ["O", 0.3853, 0.2941, 0.361]]}, "structure_after_r2scan": {"lattice_angstrom": [[11.31, -0.15, 0.165], [-0.15, 11.284, -0.018], [0.165, -0.018, 11.357]], "sites_fractional": [["Nb", 0.2228, 0.1557, 0.6607], ["O", 0.367, 0.6899, 0.9915], ["Nb", 0.4849, 0.5012, 0.64], ["O", 0.8404, 0.4384, 0.537], ["O", 0.9078, 0.3823, 0.7946], ["O", 0.7084, 0.1305, 0.0473], ["Nb", 0.6818, 0.0989, 0.317], ["Nb", 0.4463, 0.9093, 0.6284], ["Zr", 0.8098, 0.7749, 0.2322], ["Zr", 0.5318, 0.3974, 0.9699], ["Zr", 0.3283, 0.7222, 0.4501], ["Zr", 0.7485, 0.0871, 0.5933], ["Zr", 0.1649, 0.0418, 0.0473], ["O", 0.5689, 0.5846, 0.008], ["O", 0.4296, 0.506, 0.8007], ["O", 0.1992, 0.9001, 0.9267], ["O", 0.6631, 0.2597, 0.264], ["O", 0.5609, 0.8086, 0.6744], ["Nb", 0.0205, 0.3055, 0.8793], ["O", 0.1622, 0.5704, 0.0562], ["O", 0.9055, 0.2343, 0.995], ["O", 0.17, 0.7289, 0.3782], ["O", 0.5407, 0.0477, 0.2222], ["O", 0.4503, 0.5112, 0.1954], ["O", 0.7135, 0.7401, 0.8731], ["O", 0.1366, 0.428, 0.8887], ["Zr", 0.6718, 0.8921, 0.8037], ["O", 0.7928, 0.9323, 0.6689], ["O", 0.3711, 0.8876, 0.7819], ["Zr", 0.4947, 0.1946, 0.7106], ["O", 0.3783, 0.074, 0.6199], ["O", 0.3373, 0.4191, 0.0059], ["O", 0.0141, 0.0378, 0.1478], ["O", 0.9338, 0.6047, 0.924], ["O", 0.5496, 0.9613, 0.9259], ["Zr", 0.5328, 0.114, 0.0377], ["O", 0.2102, 0.6624, 0.7772], ["O", 0.8022, 0.6576, 0.3722], ["O", 0.2879, 0.8239, 0.5938], ["O", 0.581, 0.0316, 0.6894], ["Zr", 0.9728, 0.0713, 0.326], ["O", 0.2371, 0.1312, 0.2158], ["O", 0.121, 0.9797, 0.372], ["O", 0.1439, 0.2396, 0.0183], ["Nb", 0.8662, 0.0463, 0.0376], ["O", 0.4951, 0.2809, 0.1059], ["O", 0.8232, 0.0837, 0.4277], ["Nb", 0.1846, 0.3916, 0.0772], ["O", 0.6086, 0.1153, 0.4597], ["O", 0.989, 0.4219, 0.0942], ["Zr", 0.5116, 0.3643, 0.2724], ["O", 0.3242, 0.2338, 0.7633], ["O", 0.3541, 0.0513, 0.0214], ["O", 0.0889, 0.2177, 0.7623], ["O", 0.621, 0.7279, 0.1997], ["O", 0.4076, 0.7175, 0.2902], ["O", 0.0078, 0.8347, 0.7518], ["Zr", 0.18, 0.835, 0.7544], ["O", 0.8426, 0.4186, 0.2802], ["O", 0.3908, 0.5834, 0.5358], ["O", 0.2104, 0.2129, 0.5116], ["O", 0.4593, 0.8445, 0.1173], ["Zr", 0.745, 0.5918, 0.9482], ["O", 0.9, 0.1357, 0.6569], ["Zr", 0.5271, 0.8716, 0.2797], ["Zr", 0.81, 0.3081, 0.1383], ["O", 0.6116, 0.4632, 0.3869], ["O", 0.0144, 0.0421, 0.9298], ["Nb", 0.9866, 0.5912, 0.0724], ["O", 0.5313, 0.2339, 0.8841], ["O", 0.8217, 0.8994, 0.0946], ["Nb", 0.2192, 0.2348, 0.3327], ["O", 0.8149, 0.6197, 0.1149], ["Nb", 0.4771, 0.6626, 0.129], ["Nb", 0.1022, 0.841, 0.2808], ["O", 0.6441, 0.5282, 0.6264], ["O", 0.8051, 0.9988, 0.8804], ["Zr", 0.2768, 0.5644, 0.892], ["O", 0.4734, 0.3436, 0.6085], ["O", 0.838, 0.1344, 0.2134], ["O", 0.697, 0.9153, 0.311], ["O", 0.0013, 0.7234, 0.18], ["O", 0.4579, 0.8665, 0.455], ["O", 0.1431, 0.0095, 0.6907], ["Zr", 0.7645, 0.3977, 0.6944], ["O", 0.0509, 0.2288, 0.3476], ["O", 0.1992, 0.8902, 0.156], ["O", 0.6943, 0.403, 0.0585], ["Zr", 0.9511, 0.9992, 0.7591], ["Zr", 0.3776, 0.8825, 0.9634], ["Nb", 0.7721, 0.499, 0.4021], ["O", 0.9326, 0.881, 0.3155], ["O", 0.676, 0.4574, 0.8435], ["O", 0.206, 0.3798, 0.2363], ["O", 0.679, 0.2458, 0.6695], ["O", 0.3827, 0.2899, 0.3589]]}, "run_times": ["r²SCAN and HSE06 on the channel's crystal in our DFT code (4 atoms): 11 s on 16 vCPUs (Intel Xeon).", "melt, quench and vibrations of the glass with PET-MAD, 6 runs (96 atoms): 1,374 to 2,342 s each on 4 vCPUs (AMD EPYC).", "r²SCAN relaxation of the glass in our DFT code, 6 runs (96 atoms): 196 to 757 s each on 16 vCPUs (Intel Xeon).", "levels of the glass in our DFT code, once with HSE06 and twice with dielectric-dependent PBE0, 6 runs (96 atoms): 239 to 352 s each on 16 vCPUs (AMD EPYC, Intel Xeon).", "melt and quench of the insulator on the channel with PET-MAD, 10 runs (289 atoms): 1,185 to 1,449 s each on 16 vCPUs (AMD EPYC).", "r²SCAN relaxation of the stack in our DFT code, 10 runs (379 atoms): 401 to 1,022 s each on 16 vCPUs (Intel Xeon)."]}